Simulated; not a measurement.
{"formula": "Cu2CdSiSeS3", "space_group": "Cm", "property": "point defect", "of": {"defect": "S on Se's site"}, "method": {"name": "HSE06 supercell at one k-point, with the atoms held where r²SCAN left them after a search in PBEsol, and corrected for its size", "program": "VASP 6.6.1, with our DFT code for the band gap and the permittivities, and pydefect 0.10.1 for the correction"}, "notes": ["Charges from +2 to −2 were calculated, in a supercell of 48 atoms whose images lie 10.1 Å apart. There, at one mean-value k-point, away from Γ, VASP relaxed 17 defect structures with PBEsol, and then, with r²SCAN, the best at each charge that the defect held. A relaxation stops, often at its first step in the second functional, once it is predicted to gain under 4 meV more in the first or 8 meV in the second, and that gain is counted. One that runs out of steps may have up to 50 meV left. The size correction (after Kumagai and Oba) uses a static permittivity of 9.2 to 10.3 by axis.", "VASP then ran HSE06 on one of the defect's structures and on the perfect cell, with the atoms held. Those are the states that were stable in r²SCAN or might become so, and the hybrid hasn't tested any other charge. The valence-band top is the perfect cell's highest level, moved by r²SCAN's step from its k-point to the true top, and the gap of 2.1 eV is HSE06's by our DFT code.", "An electron that might trap itself beside it wasn't sought. Only the nearest neighbours are listed, so longer bonds may be left out.", "The remaining notes are on the crystal's structure and ground state.", "r²SCAN puts Cu's and Ag's filled d levels too high, so such a compound's gap is typically 0.6 to 1.1 eV too narrow, and can close."], "values": {"host_band_gap_eV": 2.09, "stable_charges": [0], "transition_levels": []}, "structure": {"cell": {"a": 7.823, "b": 7.805, "c": 6.473, "beta": 126.49}, "sites": [["Cu", "4b", 0, 0.2357, 0], ["Cd", "2a", 0.4908, 0, 0.4784], ["Si", "2a", 0.9813, 0, 0.4806], ["Se", "2a", 0.3443, 0, 0.7537], ["S", "2a", 0.8945, 0, 0.7394], ["S", "4b", 0.3595, 0.2823, 0.2265]], "relaxed_in": "r²SCAN", "starting_structure": "a calculated one from the Open Quantum Materials Database"}, "ground_state": {"method": "r²SCAN", "program": "our DFT code", "energy_above_hull_meV_per_atom": 14, "magnetic_order": "none"}, "notes_on_the_results": {"notes": ["The defect is neutral at every Fermi level, with no level found in the gap. No positive state was found to be stable in the gap. No negative state was found to be stable in the gap.", "Counting from the valence-band top, the study from r²SCAN's energies, in the same gap, has no level in the gap.", "At a charge of 0, it has 1 Si at 2.15 Å, 2 Cu at 2.32 Å and 1 Cd at 2.56 Å, where Se had 1 Si at 2.28 Å, 2 Cu at 2.44 Å and 1 Cd at 2.63 Å."], "on_the_method": {"known_error": "This sort of defect wasn't checked systematically, but donors' levels deeper than 0.1 eV were 0.3 eV from measured ones on average, and anion vacancies' 0.5 eV."}}, "run_times": {"this_property": ["Our DFT code, r²SCAN single point (8 atoms, 60 k-points): 7 s on 4 vCPUs (AMD EPYC 9R45).", "Our DFT code, HSE06 single point with band energies (8 atoms, 100 k-points, bands at 3 k-points): 95 s on 16 vCPUs (AMD EPYC).", "Our DFT code, r²SCAN single point with band energies (8 atoms, 128 k-points, bands at 4 k-points): 14 s on 4 vCPUs (AMD EPYC).", "Our DFT code, r²SCAN DFPT Γ-point phonons, permittivity and Born charges with their ground state (8 atoms, 128 k-points, further k-points of its own for the field's response): 3.9 min on 16 vCPUs (Intel Xeon).", "pydefect, finite-size charge corrections, 14 runs: 2 to 3 s each on 4 vCPUs, summing to 37 s.", "Its runs, timed or not, include those on the perfect crystal, and the semilocal search for the defect's structures."]}}